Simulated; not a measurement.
{"formula": "Cs2CeAu2Se4", "space_group": "C2/m", "property": "relaxed structure and formation energy", "method": {"name": "r²SCAN+rVV10", "program": "dft", "known_error": "On compounds with a large volume per atom in our tests, it missed measured formation enthalpies by 0.06 eV per atom and volumes by 1.7% on average. Its competing phases and elements may have used any of our builds. Put on one zero, their energies agreed within 0.13 meV per atom in nine of ten, but about one magnetic run in fifty ended in another state."}, "notes": ["A learned potential took the relaxation's first steps, and DFT finished it. No distortion of lower symmetry was looked for, except any that an order of spins or orbitals brings, so the crystal may be unstable against one.", "The values with spin–orbit coupling rest on a further run, with no atom moved. All the others leave it out.", "The hull is built from a list of measured and predicted phases of these elements, in the same method. Most of those were relaxed by a learned potential and then loosely by DFT, which in a few left the potential's cell as it was.", "In our tests the cohesive energies of 22 transition metals missed by 0.4 eV per atom on average, and a compound carries its elements' errors in proportion.", "A label such as Se1 counts that element's sites, in the structure's order.", "The formation energy is relative to bcc Cs, fcc Ce, fcc Au and trigonal Se.", "Our list of phases has no other structure of this formula, so none was compared.", "r²SCAN leaves the 4f electron of trivalent Ce at the Fermi level, which can make an insulator a metal. A partly filled 4f shell has several states in r²SCAN, and a calculation can end in one that is up to 0.1 eV per atom above the lowest.", "Its two gaps alone don't show whether spin–orbit coupling has inverted the bands.", "With spin–orbit coupling a gap in r²SCAN+rVV10 is usually too narrow, unless the bands are inverted, so it needn't be nearer the real one than the gap without."], "caution": "Some of these results are doubtful; see the notes after them.", "values": {"formation_energy_eV_per_atom": -1.172, "energy_above_hull_meV_per_atom": 59, "cohesive_energy_eV_per_atom": 3.88, "band_gap_eV": 0.27, "gap_is_direct": false, "least_direct_gap_eV": 0.36, "density_g_per_cm3": 6.94, "volume_Å3_per_atom": 29.67, "magnetic_order": "none", "formation_energy_with_spin_orbit_eV_per_atom": -1.169, "band_gap_with_spin_orbit_eV": 0.15, "least_direct_gap_with_spin_orbit_eV": 0.29, "dimensions_of_bonding": 3, "is_polar": false, "nearest_neighbours_Å": {"Au–Se": 2.55, "Ce–Se": 2.91, "Cs–Se": 3.55}, "neighbours": {"Cs": "7 Se at 3.55 to 3.74 Å", "Ce": "6 Se (2 at 2.91 and 4 at 2.94 Å) and 4 Au at 3.33 Å [CeSe₆ octahedron, angles 85 to 95°]", "Au": "4 Se (1 at 2.55, 2 at 2.59 and 1 at 3.00 Å) and 2 Ce at 3.33 Å [AuSe₄, with angles of 102, 111 and 113°]", "Se1": "3 Au (2 at 2.59 and 1 at 3.00 Å, the nearest two 113° apart), 1 Ce at 2.91 Å and 3 Cs (2 at 3.55 and 1 at 3.74 Å)", "Se2": "1 Au at 2.55 Å, 2 Ce at 2.94 Å and 4 Cs (2 at 3.64 and 2 at 3.73 Å)"}, "shortest_distances_of_other_pairs_Å": {"Au–Au": 3.52, "Cs–Au": 3.96}, "lowest_mixture_of_other_formulas": [{"formula": "CsCeAuSe3", "space_group": "Cmcm", "share_of_atoms": 0.667, "formation_energy_eV_per_atom": -1.419, "structure_is_by_analogy": true}, {"formula": "CsAuSe", "space_group": "Cmcm", "share_of_atoms": 0.333, "formation_energy_eV_per_atom": -0.857, "structure_is_from": "the Materials Project"}], "energy_above_that_mixture_meV_per_atom": 59}, "structure": {"cell": {"a": 15.678, "b": 4.318, "c": 8.293, "beta": 107.97}, "sites": [["Cs", "4i", 0.1387, 0, 0.5789], ["Ce", "2a", 0, 0, 0], ["Au", "4i", 0.3401, 0, 1.0109], ["Se", "4i", 0.1924, 0, 0.1701], ["Se", "4i", 0.5065, 0, 0.7632]], "relaxed_in": "r²SCAN+rVV10", "before_relaxation": {"source": "a calculated one from the Alexandria database", "space_group": "C2/m", "cell": {"a": 18.744, "b": 4.463, "c": 8.041, "beta": 114.63}, "sites": [["Cs", "4i", 0.1441, 0, 0.6376], ["Ce", "2a", 0, 0, 0], ["Au", "4i", 0.3659, 0, 0.962], ["Se", "4i", 0.1768, 0, 0.1989], ["Se", "4i", 0.4979, 0, 0.7571]]}}, "notes_on_the_results": {"notes": ["With a gap as narrow as this crystal's, r²SCAN+rVV10 can put the wrong valley lowest, as it does in Ge.", "The crystal's relaxation moved far from the starting structure.", "Through its 6 Se, Ce shares edges with 2 Ce and 4 Au, and corners with 2 Au. Through its 4 Se, Au shares edges with 2 Ce and 2 Au, and corners with 1 Ce and 2 Au (Au–Se–Au 113°). That count leaves out Cs.", "No lower state came from starting with parallel or opposed spins.", "The band gap is indirect, from Γ to the zone-boundary point k = (0.5, 0.5, 0). The least direct gap lies at Γ. Here k is in the reciprocal axes of the conventional cell.", "In r²SCAN+rVV10, a gap as narrow as this crystal's is often half the real one, or less.", "Its Ce comes out tetravalent, with no moment, which is doubtful in a compound without N, O, F or Cl: in our tests Ce was trivalent in all 30 such compounds that had a gap and a measured structure, though most of their formulas ask for that. So the real crystal, if it exists, may have moments on Ce, and then a narrower gap or none, whatever the method's usual error."]}, "run_times": {"relaxation_and_ground_state": ["The learned potential PET-MAD, first guess at the structure, which DFT may not use (9 atoms): 11 s on 4 vCPUs (AMD EPYC).", "r²SCAN+rVV10 single point, 9 runs (9 atoms): from 13 s (60 k-points, light settings) to 40 s (60 k-points, spin-polarised, light settings) on 4 vCPUs (Intel Xeon), summing to 3.3 min.", "r²SCAN+rVV10 single point, 6 runs: from 15 s (9 atoms, 192 k-points) to 29 s (18 atoms, 36 k-points, spin-polarised, light settings) on 16 vCPUs (Intel Xeon), summing to 2.0 min.", "r²SCAN+rVV10 relaxation, 2 runs (9 atoms): 8 s (80 k-points, 2 steps) and 49 s (64 k-points, 14 steps) on 16 vCPUs (Intel Xeon).", "r²SCAN+rVV10 single point with band energies, 2 runs (9 atoms, 96 k-points): 14 s (bands at 32 k-points) and 20 s (bands at 139 k-points) on 16 vCPUs (Intel Xeon).", "r²SCAN+rVV10+SOC single point with band energies, 2 runs (9 atoms, 60 k-points): 13 s (with a search for the band edges over many further k-points) and 24 s (bands at 11 k-points) on 16 vCPUs (Intel Xeon).", "Together these used 80 vCPU-minutes."]}}